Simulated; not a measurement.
{"step": "Hf(HCl)(NH2)Cl3* → Hf(NH2)Cl3* + HCl*", "face": "HfN(100)", "about": "Part of a network of reactions for the thermal atomic layer deposition of HfN on itself. The slab was cut from the crystal at rev-vdW-DF2's lattice (a = 4.529 Å), and is 6.9 Å thick, with its lowest 50% of atoms held and Hf and N outermost. In rev-vdW-DF2 it had the lowest surface energy of 6 endings with the film's own formula, of 6 low-index faces that aren't polar, each in its smallest cell. In rev-vdW-DF2's tests of this slab with Cl, CO and an adatom, a finer k-mesh than the energies' moved an energy of adsorption by up to 0.02 eV (1.1%), a wider cell (where the site was the same) by 0.01 eV (0.6%), and more held layers by 0.07 eV (3.0%), where the percentages are of those energies' mean size. Its low work function can bring the program's warning of density in the vacuum, but 7.5 Å more vacuum moved the energies of NH₃, NH₂ and Br by at most 0.001 eV (0.1% of their binding). Vibrations are taken on a rigid slab, so by the reduced mass the stretch of a bond to one of its N, other than H's, can be a quarter or more too low.", "method": "Plane-wave PAW DFT in our DFT code. rev-vdW-DF2 made the structures and vibrations, from starts that learned potentials proposed, and r²SCAN+rVV10, optB88-vdW and RPBE are single points on those structures. optB88-vdW is close kin to rev-vdW-DF2, so their agreement shows little, and RPBE has no dispersion, so it binds large fragments too weakly. A star marks what is adsorbed. Each fragment is alone in its cell on a clean face, where a film that grows is crowded and rough. Energies are electronic, with no zero-point energy unless they say so. The slab is Hf40N40, with its lowest 40 atoms held, in a cell of 1.03 nm² by 25 Å, with a dipole correction. Its k-mesh is 2×2 shifted for structures and 3×3 for energies, which are extrapolated from a Gaussian smearing of 0.2 eV. Each energy had a search for lower electronic states. rev-vdW-DF2's also tested for a magnet, and the other methods have spin only where it found one. Wavenumbers are with the slab held still, so by the reduced mass the stretch of a bond to one of its atoms is too low, by up to about half where that atom is much the lighter. Reactants and products are each at their lowest found, and apart, from runs that aren't among those timed here. Atoms count as bonded within 1.22 times the sum of their covalent radii plus 0.1 Å, and hollows of different stacking aren't told apart.", "search": "The learned potential PET-MAD began 18 scans and 40 guesses with the bonds half made, and refined the lowest, which it also tried at 24 other places. Another learned potential climbed from 32 copies of the lowest tops. DFT tried 1 of the lowest paths, and a lower one may exist. Moves between sites and conformers are taken to be faster than the step. One calculator jumped between all these structures, which is the likely cause of any warning on its trajectory's energy.", "known_errors": ["Against 15 barriers of small molecules on Ru, Rh, Ir and NiAl, derived from measurements (three are those of functionals that match molecular beams, one of them RPBE), the mean absolute error was 0.41 eV (46% of the mean size) in rev-vdW-DF2, 0.50 (55%) in r²SCAN+rVV10, 0.35 (39%) in optB88-vdW and 0.16 (18%) in RPBE. On average rev-vdW-DF2 put the 7 from the gas 0.56 eV (77%) too low, the 5 splittings on the surface 0.29 eV (31%) too low and the 3 recombinations 0.28 eV (22%) too high. In rev-vdW-DF2, 29 differences between them of over 0.2 eV (0.87 on average) were 58% off, and 86% had the right sign. So rev-vdW-DF2 missed our pass mark (0.2 eV and 25%, with differences under 50% off and 85% right in sign). RPBE met it. Trends between faces are barely tested. No measured case had a halogen, a precursor or a large ligand, or was on Mo or a silicide.", "In all 26 whole reactions that were checked against tabulated enthalpies (of metal halides, carbonyls and RuO₄), all four methods put the way from the gaseous precursor to the film too far uphill, by a mean 1.6 to 1.9 eV a molecule (47% to 57% of the mean size). Their spread doesn't show this error, and how it's shared among the steps is unknown.", "A random 162 steps were searched again on PET-MAD alone, about three times as hard and from another seed. In rev-vdW-DF2 its top was over 0.1 eV lower (about 14% of a typical barrier) in 24, and that much higher in 11. Only 10 of the lower ones were converged saddles that lead to the products, and those were at most 0.5 eV lower.", "As a test of the program alone, VASP made r²SCAN+rVV10 single points on the same structures for 1099 steps of smaller fragments without spin. Its barriers differed from our DFT code's by a mean 0.004 eV (0.6% of their mean size), and by at most 0.03."], "outcome": "The top is a saddle that was converged on DFT's forces, with a negative curvature along its mode. DFT relaxations from its two sides gave the structures before and after it. Those could stop at 0.05 eV/Å, so either may be a shelf and no true minimum.", "top_above_the_reactants_eV": {"rev-vdW-DF2": 0.2, "r²SCAN+rVV10": 0.26, "optB88-vdW": 0.22, "RPBE": 0.02, "range": "0.24 eV, 137% of their mean size (0.06 eV without RPBE)"}, "rates": {"about": "By transition-state theory, at kT/h over the highest in free energy of the top and the two sides, with no tunnelling, diffusion or count of equivalent paths. Where two fragments meet, a constant is per site, and is to be multiplied by both coverages. The adsorbate's atoms vibrate harmonically on a rigid slab, with imaginary modes and those under 50 cm⁻¹ raised to that, which understates the entropy of what is loosely bound.", "°C": [200, 300, 400], "forward": {"rev-vdW-DF2_zero_point_change_to_the_top_eV": 0.0, "rev-vdW-DF2_prefactor_over_the_top_at_300_°C_per_s": "2.2e+12", "log10_rate_constant_per_s": {"rev-vdW-DF2": [10.2, 10.6, 10.8], "r²SCAN+rVV10": [9.6, 10.1, 10.4], "optB88-vdW": [10.1, 10.5, 10.7], "RPBE": [12.1, 12.2, 12.2], "range": [2.5, 2.1, 1.8], "range_without_RPBE": [0.6, 0.5, 0.4]}}}, "in_rev-vdW-DF2": {"apart": {"Hf(HCl)(NH2)Cl3*": "Hf to 4 Hf and 1 N; Cl to 1 Hf (×3); N to 1 Hf", "Hf(NH2)Cl3*": "Hf to 4 Hf and 1 N; Cl to 1 Hf (×3); N to 1 Hf"}, "along_the_path": {"before": {"eV_against_the_top_on_the_structures_mesh": -0.2, "parting_Hf1–Cl2_Å": 2.9, "bonded": "Hf to 4 Hf and 1 N; Cl to 1 Hf (×3); N to 1 Hf"}, "top": {"eV_against_the_top_on_the_structures_mesh": 0.0, "parting_Hf1–Cl2_Å": 4.2, "bonded": "Hf to 4 Hf and 1 N; Cl to 1 Hf (×3); N to 1 Hf"}, "after": {"eV_against_the_top_on_the_structures_mesh": -0.45, "parting_Hf1–Cl2_Å": 5.24, "bonded": "Hf to 4 Hf and 1 N; Cl to 1 Hf (×4); N to 1 Hf"}}, "at_the_top": {"bonds_to_the_slab_Å": {"Hf1–N(s)": [2.1], "Hf1–Hf(s)": [3.15, 3.15, 3.16, 3.17], "Cl4–Hf(s)": [2.65], "Cl5–Hf(s)": [2.63], "Cl6–Hf(s)": [2.63], "N7–Hf(s)": [2.28]}, "own_bonds_Å": {"Cl2–H3": 1.3, "Hf1–Cl4": 2.52, "Hf1–Cl5": 2.52, "Hf1–Cl6": 2.49, "Hf1–N7": 2.19, "N7–H8": 1.02, "N7–H9": 1.03}, "bader_charge_e": -0.87, "bader_charges_e": {"Hf1": 1.92, "Cl2": -0.32, "H3": 0.29, "Cl4": -0.72, "Cl5": -0.72, "Cl6": -0.71, "N7": -1.32, "H8": 0.35, "H9": 0.35}, "work_function_eV": {"clean": 2.87, "with_it": 3.6}, "d_band_centre_of_the_bonded_atoms_when_clean_eV": 1.44, "largest_move_of_a_slab_atom_Å": 0.15, "wavenumbers_cm-1": "18i 32 58 60 72 83 117 122 164 169 172 186 189 255 269 275 282 299 346 474 507 658 686 1489 2694 3345 3417", "structure_Å": "Hf1 0.00 0.00 2.13; Cl2 -2.29 -0.57 5.60; H3 -2.04 -1.43 4.66; Cl4 -1.14 -2.20 2.60; Cl5 2.22 -1.11 2.60; Cl6 1.03 2.22 2.59; N7 -1.96 0.97 2.28; H8 -2.71 0.44 2.74; H9 -1.95 1.90 2.72; Hf(s) 1.02 2.07 -0.03; Hf(s) 2.05 -1.03 -0.03; Hf(s) -2.08 1.04 0.00; Hf(s) -1.05 -2.06 -0.04; N(s) -0.02 0.00 0.03"}}, "notes": ["HCl* has no energy, as it relaxed to Cl* + H*."], "doubts": ["Some of these results are doubtful; see the notes after them."], "notes_on_the_results": {"doubts": ["No minimum was found for HCl on this face, so the barrier leaves out the products. With HCl as a gas they lie 0.37 eV above the reactants in rev-vdW-DF2, and 0.17 eV above this top, so freeing it takes at least that much more."]}, "run_times": ["a search for a fragment's poses with the learned potential PET-MAD (89 atoms): 682 s on 16 vCPUs (AMD EPYC).", "a search for a step's saddles with the learned potential PET-MAD (89 atoms): 1,703 s on 16 vCPUs (Intel Xeon).", "rev-vdW-DF2 search for a saddle and its ends in our DFT code, with the learned potential PET-MAD choosing the steps (89 atoms): 3,385 s on 16 vCPUs (Intel Xeon).", "rev-vdW-DF2 relaxation of a slab in our DFT code (80 atoms): 41 s on 16 vCPUs (AMD EPYC).", "rev-vdW-DF2 single point on a slab in our DFT code, with a search for lower electronic states, 3 runs (80 to 89 atoms): 50 to 1,677 s each on 16 vCPUs (AMD EPYC, Intel Xeon).", "r²SCAN+rVV10 single point on a slab in our DFT code, with a search for lower electronic states, 2 runs (80 to 89 atoms): 185 to 281 s each on 16 vCPUs (AMD EPYC, Intel Xeon).", "optB88-vdW single point on a slab in our DFT code, with a search for lower electronic states, 2 runs (80 to 89 atoms): 68 to 92 s each on 16 vCPUs (AMD EPYC).", "RPBE single point on a slab in our DFT code, with a search for lower electronic states, 2 runs (80 to 89 atoms): 57 to 60 s each on 16 vCPUs (AMD EPYC).", "searches for saddles and their ends with a learned potential, and not DFT (89 atoms): 34 s on one shared H100.", "rev-vdW-DF2 force constants of an adsorbate by finite differences in our DFT code, 2 runs (89 atoms): 590 to 611 s each on 16 vCPUs (AMD EPYC)."]}